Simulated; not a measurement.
{"formula": "MgAg6Al5", "space_group": "Cmmm", "property": "optical response and colour of a metal", "method": {"name": "r²SCAN", "program": "dft", "known_error": "In our tests on 21 metals, its reflectance near 633 nm missed the measured one by 4 percentage points in the median, but by 19 to 28 in copper, TiN and AuAl₂, and in an earlier test by 38 in VN."}, "notes": ["The spectrum is that of independent particles, without local fields or spin–orbit coupling. The free electrons' damping isn't calculated, but taken as 0.1 eV. The transitions between bands are smeared by 0.1 eV, and their lifetimes, which would smooth peaks and dips, are left out.", "A reflectance is a flat surface's at normal incidence, and the colour is that of its mirror reflection in daylight. They and ε are means over polarisations. The film is free-standing and has that mean ε, and the sunlight is AM1.5G. The sphere is far smaller than the wavelength, and a value for a range is a mean over photon energy.", "r²SCAN puts the filled d bands of Ag too high, so any transitions from them begin too low, in a true metal by some tenths of an eV.", "The lowest plasmon is taken as the first energy at which ε₁ rises through zero with an ε₂ under 2, or under 5 if that zero is sharp. The strongest peak of energy loss can lie far higher. Over 8 eV ε₁ often grazes zero, so the plasmon can be many eV wide, and another zero could have counted. Its energy hasn't been tested against measurement."], "values": {"unscreened_plasma_energy_of_free_electrons_eV": 6.57, "least_unscreened_plasma_energy_over_polarisations_eV": 6.37, "polarisation_of_plasmon_and_onset": "none, as they are those of the mean ε", "lowest_plasmon_eV": 11.4, "interband_onset_eV": null, "reflectance_percent": {"450 nm": 69, "550 nm": 69, "633 nm": 76, "650 nm": 76}, "permittivity_at_633_nm": {"ε1": -19, "ε2": 17}, "interband_ε2": {"0.5 eV": 89, "0.75 eV": 76, "1 eV": 52, "1.25 eV": 32, "1.5 eV": 25, "2 eV": 16, "3 eV": 11, "5 eV": 2.7}, "plasmonic_quality_−ε1/ε2_at_633_nm": 1.1, "colour_CIELAB": {"L*": 87, "a*": 3, "b*": 1, "C*": 4}, "sunlight_absorbed_by_an_opaque_piece_percent": 22, "daylight_through_a_10_nm_film_percent": 23, "width_of_hyperbolic_range_eV": 0.0, "absorption_of_a_small_sphere_in_water_um2_per_um3": {"400 to 700 nm": 13, "700 to 1350 nm": 2.4}, "mean_interband_ε2_from_800_to_2500_nm": 53}, "structure": {"cell": {"a": 4.127, "b": 12.422, "c": 7.775}, "sites": [["Mg", "2a", 0, 0, 0], ["Ag", "4l", 0, 0.5, 0.2545], ["Ag", "8n", 0, 0.1673, 0.2549], ["Al", "2d", 0, 0, 0.5], ["Al", "4i", 0, 0.3278, 0], ["Al", "4j", 0, 0.3328, 0.5]], "relaxed_in": "r²SCAN", "starting_structure": "a calculated one from the Alexandria database"}, "ground_state": {"method": "r²SCAN", "program": "dft", "energy_above_hull_meV_per_atom": 63, "magnetic_order": "none"}, "notes_on_the_results": {"notes": ["The free electrons' plasma energy is 6.57 eV (6.6 along a, 6.4 along b and 6.7 along c). With the transitions between bands, the lowest plasmon lies at 11.40 eV, where the mean ε₁ rises through zero and ε₂, with the free electrons' part, is 1.6.", "The mean ε₂ of the transitions between bands is already over 1 at 0.3 eV, the lowest energy that is looked at, so no onset is given. A clear window, in which it stays under 1 just above the plasmon, is looked for only where the plasmon lies under 5 eV.", "At 633 nm, depending on the polarisation, it reflects 75% along a, 73% along b and 80% along c, a contrast of 7 points.", "The absorption of a small sphere of it in water has no strong, clear peak between 0.5 and 5 eV, but rises to 199 μm² per μm³ by 5 eV. The sphere's plasmon needs ε₁ near −3.5 and a small ε₂."]}, "run_times": {"this_property": ["r²SCAN single point with independent-particle optics (12 atoms, 288 k-points, 144-point k-mesh for the optics, 132 bands, k·p interpolation between the k-points): 76 s on 4 vCPUs (AMD EPYC)."]}}